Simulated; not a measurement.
{"formula": "V2CSb", "space_group": "P6_3/mmc", "property": "magnetic ground state among collinear orders", "method": {"name": "r²SCAN", "program": "dft", "known_error": "On metals of V to Ni other than oxides and halides in our tests, it told rightly whether a magnet has a net moment or is an antiferromagnet in 82 of 96, made strong magnets' net moments 14% too large on average, and gave moments to 13 of 22 that have no magnetic order. Its competing phases and elements may have used any of our builds. Put on one zero, their energies agreed within 0.13 meV per atom in nine of ten, but about one magnetic run in fifty ended in another state."}, "notes": ["The moments are spins alone, and a site's is that within a sphere whose radius is about 0.4 of its atom's shortest bond.", "The values with spin–orbit coupling rest on a further run, with no atom moved and the spins started along c. All the others leave it out.", "Plain r²SCAN's moments in the antiferromagnetic metals that we tested were about right where the measured ones are large, but 1 to 2 μB too high where those are about 2 μB or less. Plain r²SCAN also gives moments, small or large, to many metals that have no magnetic order."], "caution": "Some of these results are doubtful; see the notes after them.", "structure": {"cell": {"a": 3.166, "c": 12.564}, "sites": [["V", "4f", "1/3", "2/3", 0.5775], ["C", "2a", 0, 0, 0], ["Sb", "2c", "1/3", "2/3", 0.25]], "relaxed_in": "r²SCAN", "starting_structure": "a calculated one from the Open Quantum Materials Database"}, "values": {"magnetic_order": "antiferromagnetic", "kind_of_order_is_decided_in_this_method": true, "net_moment_μB_per_formula_unit": 0.0, "site_moments_μB": {"V": [0.69, -0.69]}, "with_spin_orbit": {"sizes_of_spin_moments_μB": {"V": 0.71}}, "without_it_on_the_same_k_points": {"sizes_of_spin_moments_μB": {"V": 0.71}}, "list_of_orders": [{"order": "the ground state's order (spins opposed in all of the V–V pairs at 2.67 Å)", "energy_meV_per_magnetic_atom": -22}, {"order": "spins opposed in 1/3 of the V–V pairs at 2.67 Å (0.5 μB on V)", "energy_meV_per_magnetic_atom": -3.5}, {"order": "parallel spins (0.3 μB on V)", "energy_meV_per_magnetic_atom": 0}, {"order": "spins opposed in 2/3 of the V–V pairs at 2.67 Å (0.3 μB on V)", "energy_meV_per_magnetic_atom": 3.7}]}, "ground_state": {"method": "r²SCAN", "program": "dft", "energy_above_hull_meV_per_atom": 124}, "notes_on_the_results": {"notes": ["By their coarse meshes of k-points, the list's energies can be several meV off.", "Spins are opposed in all of the V–V pairs at 2.67 Å and in none at 3.17 Å. The spins form (001) layers 1.9 to 4.3 Å apart, two up and two down.", "This is the lowest state found from ten collinear starts. The list's distances and energies, per V, are from rougher runs with fewer k-points, on the structure relaxed from parallel spins. With the two compared states relaxed and with the full k-points, this state lies 24 meV per V below parallel spins. The list leaves out the state without moments, which lies at +8.8."]}}